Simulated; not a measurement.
{"material": "amorphous Si₆₄Ca₂₉La₇ oxide", "family": "silicate glasses and oxynitrides", "design": {"base": "Si", "second": "Ca", "second_percent": 29, "third": "La", "third_percent": 7, "fourth": null, "fourth_percent": 0, "nitrogen": 0}, "nominal_atomic_percent": {"Ca": 10.84, "La": 2.62, "O": 62.62, "Si": 23.93}, "method": "One cell of this glass, which learned potentials quenched from the melt and DFT then relaxed. One cell's values scatter about the glass's. Springs kept the hot anions from pairing. So fast a quench leaves more disorder than a real glass has, and the composition may really crystallise or unmix. VASP then calculated the cells in r²SCAN+rVV10 at one k-point, without spin. A cell counts as relaxed if no force is over 0.15 eV/Å. A learned potential proposes how the ions follow a strain or a field, and directions in which it slides are pinned. That can leave one cell's modulus a fifth too high. The moduli are Voigt's averages, an upper bound. Neighbours are counted within 1.32 times the cation's usual distance to its three nearest anions, and their means are over the cations. The mean bond length averages each kind of bond's median. The formation energy is from the elements' crystals and molecules, whose runs had their own cutoff and k-meshes, with no correction. The electrons' responses are plain r²SCAN's. The spectrum is of independent electrons on a finer mesh, with the empty bands raised by HSE06's shift. Tauc's line is fitted where α is 30,000 to 200,000 per cm, and no gap is given where it ends well below the cells' lowest transitions. The index is at 633 nm, from ε∞ in a finite field, with that spectrum's dispersion.", "check_against_measurements": {"summary": "Against measurements on dense films and bulk glasses of oxides and oxynitrides, this method's mean error, and its root-mean-square error in a change, were: density 1% low and 5% (45 cases); Young's modulus 18% low and 21% (29 cases); index 1% high and 3% (34 cases); dielectric constant κ 3% low and 37% (76 cases); Tauc gap 13% low and 23% (31 cases, and 1 with no value). Over amorphous materials of all sorts, they were 1% high and 2% for 50 bond lengths, and 1% high and 13% for 53 coordination numbers. No formation energy or thermal conductivity was compared.", "properties": {"density": {"bar": "met", "least_change_taken_as_resolved": "12%"}, "Young's modulus": {"bar": "missed, with an error in a change of 21% (23% among films), against a bar of 11% and 64% for predicting no change", "least_change_taken_as_resolved": "26%"}, "refractive index": {"bar": "missed, with an error in a change of 4.1% among films, against a bar of 3.5% and 19% for predicting no change", "least_change_taken_as_resolved": "7%"}, "dielectric constant κ": {"bar": "missed, with an error in a change of 37% (45% among films), against a bar of 15% and 90% for predicting no change", "least_change_taken_as_resolved": "57%"}, "Tauc gap": {"bar": "missed, with an error in a change of 23%, against a bar of 9% and 39% for predicting no change", "least_change_taken_as_resolved": "26%"}, "mean bond length": {"bar": "missed, with an error in a change of 2.7% among films, against a bar of 2% and 22% for predicting no change", "least_change_taken_as_resolved": "4%"}, "mean coordination number": {"bar": "missed, with an error in a change of 13% (15% among films), against a bar of 10% and 69% for predicting no change", "least_change_taken_as_resolved": "17%"}}}, "atoms_in_the_cell": {"Ca": 10, "La": 4, "O": 62, "Si": 23}, "density_g_per_cm3": 3.173, "youngs_modulus_gpa": 83.161, "mean_coordination": 5.027, "mean_bond_length_angstrom": 2.027, "formation_energy_ev_per_atom": -3.205, "bulk_modulus_gpa": 64.104, "shear_modulus_gpa": 32.389, "failures": [], "structure_from_the_learned_potential": {"cubic_cell_side_angstrom": 11.114, "positions_angstrom": {"Ca": [[4.174, 6.301, 9.807], [9.0, 5.532, 5.061], [6.812, 4.576, 1.717], [6.37, 4.129, 6.429], [8.75, 9.511, 9.475], [1.04, 7.333, 4.453], [0.208, 4.667, 7.262], [1.219, 1.019, 3.27], [3.446, 3.576, 3.462], [9.715, 2.028, 6.248]], "La": [[3.821, 8.606, 6.871], [7.114, 0.211, 1.171], [6.048, 1.159, 8.698], [3.804, 7.852, 1.851]], "O": [[3.769, 5.904, 3.219], [9.86, 4.244, 9.6], [6.488, 4.981, 4.024], [2.575, 10.272, 6.05], [8.543, 1.211, 3.278], [7.361, 2.152, 5.527], [6.672, 10.209, 10.332], [3.024, 5.525, 0.524], [7.59, 2.861, 8.801], [9.009, 8.863, 6.995], [7.832, 10.923, 7.842], [0.318, 0.554, 5.267], [10.521, 1.592, 1.564], [4.742, 2.834, 7.668], [0.717, 11.036, 7.83], [7.32, 9.185, 2.03], [7.771, 7.806, 4.344], [8.536, 7.378, 10.674], [0.967, 3.938, 10.952], [8.326, 6.65, 2.098], [10.897, 8.332, 8.578], [9.317, 10.977, 11.056], [2.469, 7.769, 8.705], [3.055, 2.698, 0.733], [4.372, 4.775, 5.324], [1.502, 8.397, 2.422], [1.246, 3.292, 3.184], [11.015, 5.724, 3.609], [10.311, 5.759, 0.621], [3.392, 1.241, 3.798], [5.496, 1.826, 10.805], [10.559, 6.73, 6.368], [2.462, 6.59, 5.98], [7.737, 5.528, 8.962], [8.982, 4.196, 7.088], [8.03, 2.595, 1.168], [5.87, 7.025, 2.705], [4.465, 6.023, 7.618], [4.165, 9.726, 3.304], [0.563, 10.523, 1.19], [6.504, 7.873, 9.207], [4.574, 0.557, 1.61], [3.301, 4.041, 9.607], [0.591, 6.069, 9.476], [1.096, 8.326, 10.884], [0.323, 9.116, 6.046], [5.194, 3.105, 2.055], [10.787, 3.771, 5.273], [2.536, 4.179, 7.139], [6.545, 8.988, 6.372], [5.234, 7.246, 5.124], [8.12, 10.78, 5.226], [4.851, 9.906, 8.558], [7.351, 6.3, 6.403], [2.449, 1.811, 8.562], [10.174, 8.351, 1.355], [9.67, 3.641, 2.99], [11.106, 2.456, 7.948], [4.565, 8.462, 10.84], [6.207, 5.93, 11.033], [0.471, 1.011, 10.201], [6.046, 0.506, 3.723]], "Si": [[4.449, 0.175, 3.248], [7.29, 7.795, 2.77], [3.458, 5.451, 6.515], [9.374, 7.029, 0.932], [2.589, 4.091, 11.107], [4.581, 2.105, 0.974], [0.591, 8.88, 1.218], [3.286, 3.161, 8.221], [10.485, 8.189, 6.979], [1.034, 10.633, 6.258], [0.001, 4.13, 3.729], [0.871, 1.34, 8.642], [5.151, 5.919, 4.073], [10.969, 4.992, 10.477], [1.063, 7.662, 9.4], [6.77, 7.525, 5.633], [10.727, 0.487, 0.347], [7.858, 9.954, 6.584], [9.186, 2.328, 2.21], [7.199, 6.608, 10.005], [5.56, 9.15, 9.791], [7.415, 0.959, 4.484], [8.526, 4.137, 8.632]]}}, "structure_relaxed_by_dft": {"cubic_cell_side_angstrom": 11.073, "positions_angstrom": {"Ca": [[4.135, 6.268, 9.747], [8.932, 5.502, 5.031], [6.794, 4.552, 1.733], [6.369, 4.179, 6.497], [8.711, 9.456, 9.436], [1.009, 7.33, 4.444], [0.199, 4.662, 7.188], [1.182, 1.019, 3.26], [3.449, 3.523, 3.475], [9.603, 2.008, 6.326]], "La": [[3.78, 8.604, 6.798], [7.097, 0.226, 1.15], [5.986, 1.117, 8.632], [3.758, 7.745, 1.831]], "O": [[3.819, 5.81, 3.179], [9.752, 4.251, 9.646], [6.558, 4.99, 4.059], [2.6, 10.379, 6.107], [8.46, 1.279, 3.231], [7.276, 2.167, 5.514], [6.644, 10.147, 10.281], [2.977, 5.523, 0.518], [7.645, 2.707, 8.724], [9.02, 8.878, 6.942], [7.84, 10.917, 7.806], [0.277, 0.565, 5.253], [10.475, 1.588, 1.562], [4.74, 2.848, 7.648], [0.625, 11.035, 7.818], [7.321, 9.163, 1.998], [7.766, 7.81, 4.331], [8.511, 7.25, 10.579], [0.949, 3.881, 10.923], [8.307, 6.631, 2.088], [10.857, 8.292, 8.567], [9.287, 10.945, 10.985], [2.465, 7.712, 8.633], [3.05, 2.693, 0.764], [4.399, 4.742, 5.294], [1.466, 8.355, 2.425], [1.243, 3.285, 3.19], [10.978, 5.715, 3.621], [10.344, 5.759, 0.658], [3.36, 1.203, 3.768], [5.45, 1.815, 10.74], [10.531, 6.72, 6.327], [2.49, 6.572, 5.907], [7.534, 5.361, 8.941], [8.94, 4.203, 7.088], [8.008, 2.615, 1.085], [5.864, 7.002, 2.72], [4.475, 5.972, 7.583], [4.124, 9.633, 3.306], [0.573, 10.485, 1.17], [6.456, 7.801, 9.163], [4.56, 0.518, 1.594], [3.264, 4.025, 9.575], [0.598, 6.013, 9.43], [1.147, 8.262, 10.85], [0.411, 9.086, 6.058], [5.212, 3.046, 2.075], [10.665, 3.719, 5.236], [2.524, 4.166, 7.088], [6.538, 9.017, 6.333], [5.241, 7.215, 5.124], [8.136, 10.791, 5.182], [4.822, 9.842, 8.506], [7.375, 6.347, 6.44], [2.446, 1.793, 8.5], [10.111, 8.354, 1.268], [9.626, 3.687, 2.909], [11.061, 2.518, 7.963], [4.521, 8.416, 10.8], [6.14, 5.919, 11.051], [0.505, 1.05, 10.19], [6.012, 0.458, 3.716]], "Si": [[4.418, 0.126, 3.231], [7.281, 7.782, 2.757], [3.466, 5.426, 6.467], [9.343, 6.99, 0.905], [2.564, 4.069, 0.008], [4.568, 2.074, 0.977], [0.587, 8.845, 1.196], [3.269, 3.156, 8.182], [10.478, 8.171, 6.957], [1.032, 10.646, 6.261], [11.054, 4.117, 3.712], [0.858, 1.372, 8.628], [5.185, 5.889, 4.064], [10.93, 4.959, 10.458], [1.072, 7.606, 9.364], [6.771, 7.538, 5.631], [10.693, 0.496, 0.339], [7.869, 9.962, 6.537], [9.142, 2.363, 2.158], [7.126, 6.523, 9.965], [5.525, 9.088, 9.749], [7.365, 0.99, 4.451], [8.48, 4.062, 8.628]]}}, "run_times": ["melt and quench on the learned potential PET-MAD-S 1.6 (with VASP's single points, to correct its pressure), 6 runs (99 atoms): 6,097 to 6,784 s each on 4 vCPUs (AMD EPYC).", "r²SCAN+rVV10 relaxation in VASP, 6 runs (99 atoms): 211 to 1,096 s each on 16 vCPUs (AMD EPYC, Intel Xeon).", "r²SCAN response to a field in VASP, 4 runs (99 atoms): 1,266 to 3,197 s each on 16 vCPUs (AMD EPYC).", "r²SCAN+rVV10 force constants in VASP, 4 runs (99 atoms): 456 to 701 s each on 16 vCPUs (AMD EPYC, Intel Xeon).", "r²SCAN+rVV10 elastic constants in VASP, 6 runs (99 atoms): 548 to 1,695 s each on 16 vCPUs (AMD EPYC).", "HSE06 levels in VASP, 4 runs (99 atoms): 123 to 275 s each on 16 vCPUs (AMD EPYC).", "r²SCAN optical spectrum in VASP, 4 runs (99 atoms): 354 to 591 s each on 16 vCPUs (AMD EPYC)."]}